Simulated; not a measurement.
{"material": "amorphous SiO₂/largely crystalline HfO₂ with an oxide layer of 75% Ga and 25% Sn", "family": "dipole layers between amorphous silica and largely crystalline hafnia", "design": {"dopant": "Ga", "codopant": "Sn", "share": 25}, "added_cations_1e14_per_cm2": {"Ga": 5.44, "Sn": 1.81}, "method": "Learned potentials made this structure. NEP89 quenched the two films, and PET-MAD relaxed them, and then, with every mass set to 25 u, melted the middle of the stack at 5000 K, held it at 3200 K for 4.5 ps, cooled it to 1400 K in 9 ps and then to 100 K, and relaxed it. r²SCAN at 500 eV (PAW, Γ point, dipole correction) then relaxed it for up to 12 steps, towards 0.12 eV/Å. Atoms tagged 0 stayed where the potentials put them, and those tagged 2 moved as one body. The undoped stacks' and crystalline oxides' values were calculated beforehand in the DFT code, with the same PAW files. A threshold shift is the vacuum step of a blank, which is the same stack with a layer of HfO₂, less this stack's.", "check_against_measurements": "This method missed its check: for six elements, differences between mean shifts were 0.32 V off, where 0.25 was allowed and predicting no change gives 0.44. That supports a large change's direction, and not its size. The other quantities are unchecked. No measured shift was compared for Ga. No measured shift was compared for Sn.", "limits": "There is no silicon channel, gate metal or fixed charge, and the layer was put at the interface by hand. The potentials have no explicit long-range electrostatics. PET-MAD's energies favour large dipoles more than r²SCAN's do, so it probably exaggerates differences between layers. The slab's free faces can set its gap. The melt's height is fixed by an assumed volume for each oxide, which the added thickness mostly repeats.", "note": "This is one small glass. Its step scatters from glass to glass by 0.6 to 1.2 V, depending on the layer, so only the mean of many is a prediction. A state's shares are as the DFT code divides it among the atoms, and another division would give other shares.", "zero_of_the_shifts": "The blank only adds HfO₂ to HfO₂, which should shift nothing, yet its vacuum step lies 0.26 ± 0.05 V from that of the stack with no layer, for an unknown cause. So the zero of these shifts is unsure by about that much, and those from the blank were mostly more negative than the measured ones.", "threshold_shift_of_all_cells_V": {"mean": 0.078, "standard_error": 0.067, "cells": 119, "mean_from_the_stack_with_no_layer": 0.344}, "r2SCAN": {"vacuum_step_hafnia_less_silica_eV": -1.575, "slab_gap_eV": 3.102, "highest_filled_state_shares": {"Si": 0.0, "O": 0.94, "Hf": 0.0, "Ga": 0.05, "Sn": 0.0}, "lowest_empty_state_shares": {"Si": 0.03, "O": 0.56, "Hf": 0.05, "Ga": 0.07, "Sn": 0.29}, "threshold_shift_V": 0.334, "largest_force_left_eV_per_angstrom": 0.101, "dopants": {"Ga": {"effective_coordination_number": 4.04, "oxygen_bond_angstrom": 1.873, "share_of_its_oxygens_on_Si": 0.22, "share_of_its_oxygens_on_Hf": 0.61}, "Sn": {"effective_coordination_number": 4.73, "oxygen_bond_angstrom": 2.044, "share_of_its_oxygens_on_Si": 0.44, "share_of_its_oxygens_on_Hf": 0.33}}, "Si_O_Si_bridges": 43, "oxygens_on_one_Si": 10, "O_O_bonds": 0}, "structure_from_the_learned_potentials": {"cell_angstrom": [10.5, 10.5, 29.0], "elements": "Si Si O O O O Si Si O Si Si Si O O Si O O O O O Si Si Si O Si Si O O Si Si O Si O O O O O Si Si O O O O O O O O O O O Si O Si O O O Si O O O Si O O O O O O O O Si Si O O O O O Hf Hf Hf O O O Hf O O O O O Hf O Hf O Hf O O O O Hf O O Hf O Hf Hf Hf O O Hf Hf O Hf O O O O O Hf O O O O O Hf Hf Hf O Hf O Hf O O O O O O Hf O O O O O Hf O Hf O Ga O O Ga O O O O O Ga Ga O O O Sn O Ga Sn O Ga", "tags": "111011101000100000101010100111110001000011100110010010100101111001100101112111111212122221212121122212221112112222121112212121122211112222221121111111111111111111111", "positions_angstrom": [[0.183, 0.954, 14.069], [8.266, 0.923, 9.289], [2.165, 5.843, 9.71], [2.651, 1.291, 7.294], [5.643, 10.014, 15.234], [0.046, 0.011, 12.7], [4.53, 0.486, 14.565], [8.625, 1.405, 6.185], [7.97, 7.788, 12.952], [2.862, 2.906, 7.225], [1.826, 6.92, 8.578], [10.411, 3.842, 6.135], [6.007, 6.52, 11.651], [6.499, 3.457, 7.458], [7.624, 4.631, 7.502], [4.256, 3.054, 6.303], [7.015, 5.874, 6.678], [8.949, 10.359, 5.762], [5.773, 9.007, 12.158], [7.37, 8.236, 5.636], [0.186, 0.57, 11.153], [3.783, 0.12, 7.332], [2.971, 4.472, 10.022], [3.461, 9.398, 6.301], [6.884, 7.879, 11.781], [7.291, 8.768, 8.843], [8.755, 1.414, 7.828], [3.823, 7.432, 13.174], [5.326, 3.402, 14.4], [8.172, 3.903, 10.269], [5.158, 1.878, 13.924], [4.184, 8.852, 12.497], [2.096, 7.242, 5.431], [6.136, 8.044, 7.953], [7.091, 1.838, 5.699], [0.242, 4.435, 12.945], [9.135, 4.276, 7.048], [0.604, 6.722, 5.919], [6.324, 7.329, 6.489], [3.176, 3.6, 8.683], [0.5, 10.299, 15.175], [10.162, 4.068, 15.827], [7.9, 2.322, 10.008], [7.843, 4.937, 9.066], [9.776, 2.42, 5.553], [7.511, 8.108, 10.294], [1.578, 8.384, 9.232], [1.421, 3.504, 6.718], [3.222, 7.095, 7.754], [9.719, 4.276, 10.576], [3.409, 7.758, 6.276], [8.639, 8.682, 7.884], [5.698, 4.966, 11.653], [4.869, 7.239, 5.767], [3.609, 1.009, 15.803], [10.0, 7.893, 5.654], [8.78, 8.806, 6.235], [1.574, 0.185, 10.406], [7.026, 10.352, 9.09], [7.084, 4.182, 11.44], [0.403, 3.695, 11.535], [3.365, 8.909, 11.119], [1.958, 3.776, 11.059], [5.224, 0.85, 7.107], [3.758, 9.966, 8.793], [0.102, 2.128, 11.507], [4.453, 4.653, 10.664], [0.204, 5.249, 5.298], [0.657, 6.54, 7.536], [2.575, 9.509, 9.87], [5.748, 2.313, 6.586], [9.434, 0.201, 10.182], [2.193, 5.388, 14.358], [6.537, 2.644, 20.05], [7.907, 2.502, 23.696], [3.26, 4.983, 19.389], [8.664, 2.716, 16.002], [8.261, 4.129, 19.531], [4.182, 8.847, 19.772], [4.102, 2.402, 18.768], [1.208, 0.292, 17.903], [2.657, 6.007, 23.69], [9.972, 9.886, 16.768], [10.349, 2.505, 23.639], [6.455, 9.499, 19.986], [7.909, 6.001, 23.692], [2.651, 9.506, 23.694], [10.303, 7.758, 21.683], [9.054, 7.754, 23.269], [0.967, 6.076, 20.073], [6.467, 9.502, 22.169], [1.229, 2.503, 19.924], [9.055, 0.751, 23.271], [9.908, 4.736, 18.521], [7.58, 4.249, 21.88], [4.254, 10.125, 18.215], [8.956, 2.167, 19.723], [3.801, 0.753, 23.269], [5.053, 0.752, 21.685], [7.582, 0.75, 21.883], [5.026, 4.029, 19.4], [5.054, 7.751, 21.682], [3.801, 7.755, 23.266], [3.803, 4.254, 23.271], [0.072, 0.847, 19.516], [8.735, 8.904, 15.303], [9.461, 1.347, 17.093], [1.218, 6.007, 22.163], [2.959, 1.294, 17.616], [8.678, 7.238, 19.433], [6.467, 6.001, 22.168], [7.581, 7.754, 21.881], [5.053, 4.253, 21.686], [10.304, 0.753, 21.684], [0.925, 9.553, 20.145], [10.35, 6.006, 23.636], [3.493, 6.477, 17.885], [9.059, 10.081, 18.921], [5.177, 7.449, 18.911], [2.331, 7.758, 21.875], [2.332, 0.757, 21.878], [7.615, 3.765, 17.659], [6.466, 2.499, 22.169], [10.119, 6.043, 16.721], [1.215, 9.507, 22.164], [1.611, 5.642, 17.331], [7.417, 0.823, 19.357], [10.345, 9.507, 23.639], [1.218, 2.506, 22.166], [2.656, 2.506, 23.695], [10.479, 7.987, 17.487], [8.086, 6.256, 16.698], [2.668, 7.925, 19.015], [3.629, 7.248, 16.137], [5.092, 9.502, 23.637], [9.054, 4.251, 23.267], [5.098, 2.502, 23.643], [5.1, 6.006, 23.642], [7.902, 9.503, 23.702], [2.332, 4.256, 21.88], [5.125, 5.083, 17.631], [1.374, 4.326, 18.964], [10.304, 4.252, 21.681], [0.064, 7.787, 19.55], [6.741, 3.596, 15.225], [9.59, 8.211, 13.716], [9.267, 1.701, 14.403], [3.775, 10.152, 13.406], [7.051, 7.842, 19.0], [10.168, 6.666, 14.862], [1.396, 2.059, 14.143], [6.877, 8.624, 17.292], [6.68, 5.409, 19.91], [1.906, 3.036, 17.172], [5.734, 10.072, 17.037], [6.626, 5.05, 16.56], [5.204, 4.52, 13.169], [6.729, 0.996, 17.585], [6.09, 6.399, 15.18], [4.118, 6.145, 14.606], [0.465, 7.718, 12.629], [7.328, 7.729, 15.705], [1.665, 3.656, 15.276], [4.085, 4.025, 15.276], [0.752, 6.128, 13.4]]}, "structure_after_r2SCAN": {"cell_angstrom": [10.5, 10.5, 29.0], "elements": "Si Si O O O O Si Si O Si Si Si O O Si O O O O O Si Si Si O Si Si O O Si Si O Si O O O O O Si Si O O O O O O O O O O O Si O Si O O O Si O O O Si O O O O O O O O Si Si O O O O O Hf Hf Hf O O O Hf O O O O O Hf O Hf O Hf O O O O Hf O O Hf O Hf Hf Hf O O Hf Hf O Hf O O O O O Hf O O O O O Hf Hf Hf O Hf O Hf O O O O O O Hf O O O O O Hf O Hf O Ga O O Ga O O O O O Ga Ga O O O Sn O Ga Sn O Ga", "tags": "111011101000100000101010100111110001000011100110010010100101111001100101112111111212122221212121122212221112112222121112212121122211112222221121111111111111111111111", "positions_angstrom": [[0.214, 0.821, 14.009], [8.275, 0.908, 9.282], [2.151, 5.84, 9.708], [2.651, 1.291, 7.294], [5.572, 9.821, 15.205], [0.13, -0.072, 12.618], [4.463, 0.307, 14.551], [8.625, 1.405, 6.185], [7.928, 7.696, 12.932], [2.862, 2.906, 7.225], [1.826, 6.92, 8.578], [10.411, 3.842, 6.135], [5.976, 6.436, 11.682], [6.499, 3.457, 7.458], [7.624, 4.631, 7.502], [4.256, 3.054, 6.303], [7.015, 5.874, 6.678], [8.949, 10.359, 5.762], [5.71, 8.914, 12.172], [7.37, 8.236, 5.636], [0.209, 0.525, 11.097], [3.783, 0.12, 7.332], [2.934, 4.46, 10.02], [3.461, 9.398, 6.301], [6.836, 7.81, 11.772], [7.291, 8.768, 8.843], [8.755, 1.414, 7.828], [3.76, 7.299, 13.131], [5.231, 3.205, 14.368], [8.14, 3.884, 10.265], [5.076, 1.688, 13.873], [4.118, 8.731, 12.475], [2.096, 7.242, 5.431], [6.136, 8.044, 7.953], [7.091, 1.838, 5.699], [0.214, 4.307, 12.956], [9.135, 4.276, 7.048], [0.604, 6.722, 5.919], [6.324, 7.329, 6.489], [3.176, 3.6, 8.683], [0.414, 10.128, 15.106], [10.196, 3.852, 15.807], [7.895, 2.302, 9.999], [7.843, 4.937, 9.066], [9.776, 2.42, 5.553], [7.458, 8.08, 10.292], [1.558, 8.39, 9.203], [1.421, 3.504, 6.718], [3.222, 7.095, 7.754], [9.676, 4.258, 10.6], [3.409, 7.758, 6.276], [8.639, 8.682, 7.884], [5.65, 4.887, 11.671], [4.869, 7.239, 5.767], [3.568, 0.818, 15.813], [10.0, 7.893, 5.654], [8.78, 8.806, 6.235], [1.608, 0.189, 10.354], [7.026, 10.352, 9.09], [7.031, 4.112, 11.431], [0.367, 3.636, 11.518], [3.335, 8.812, 11.079], [1.915, 3.755, 11.037], [5.224, 0.85, 7.107], [3.758, 9.966, 8.793], [0.083, 2.077, 11.439], [4.402, 4.62, 10.688], [0.204, 5.249, 5.298], [0.657, 6.54, 7.536], [2.579, 9.486, 9.846], [5.748, 2.313, 6.586], [9.446, 0.158, 10.138], [2.189, 5.243, 14.343], [6.487, 2.364, 20.03], [7.849, 2.214, 23.677], [3.217, 4.711, 19.369], [8.648, 2.549, 15.849], [8.229, 3.847, 19.469], [4.109, 8.537, 19.764], [4.017, 2.129, 18.8], [1.094, 0.092, 17.864], [2.599, 5.718, 23.67], [9.939, 9.676, 16.737], [10.291, 2.216, 23.62], [6.404, 9.205, 19.963], [7.851, 5.712, 23.672], [2.592, 9.217, 23.674], [10.245, 7.469, 21.663], [8.996, 7.465, 23.249], [0.928, 5.793, 20.054], [6.409, 9.213, 22.149], [1.184, 2.221, 19.916], [8.996, 0.462, 23.252], [9.884, 4.474, 18.502], [7.522, 3.96, 21.86], [4.146, 9.828, 18.206], [8.914, 1.897, 19.657], [3.743, 0.464, 23.25], [4.995, 0.463, 21.665], [7.524, 0.461, 21.864], [4.976, 3.751, 19.383], [4.996, 7.462, 21.663], [3.743, 7.466, 23.247], [3.745, 3.965, 23.251], [0.014, 0.57, 19.538], [8.681, 8.667, 15.321], [9.244, 1.07, 16.889], [1.159, 5.718, 22.144], [2.905, 1.028, 17.624], [8.639, 6.986, 19.372], [6.409, 5.712, 22.148], [7.523, 7.465, 21.862], [4.995, 3.964, 21.666], [10.246, 0.464, 21.664], [0.877, 9.269, 20.119], [10.292, 5.717, 23.617], [3.448, 6.195, 17.854], [9.015, 9.862, 18.834], [5.113, 7.149, 18.908], [2.273, 7.469, 21.855], [2.274, 0.468, 21.858], [7.59, 3.507, 17.608], [6.408, 2.21, 22.15], [10.095, 5.814, 16.702], [1.156, 9.218, 22.144], [1.597, 5.356, 17.277], [7.345, 0.539, 19.33], [10.287, 9.218, 23.619], [1.16, 2.217, 22.146], [2.598, 2.217, 23.675], [10.459, 7.731, 17.471], [8.053, 5.986, 16.658], [2.608, 7.629, 18.993], [3.631, 7.045, 16.14], [5.034, 9.213, 23.617], [8.996, 3.962, 23.247], [5.04, 2.213, 23.623], [5.042, 5.717, 23.623], [7.844, 9.214, 23.682], [2.274, 3.967, 21.86], [5.074, 4.795, 17.599], [1.341, 4.035, 18.939], [10.246, 3.963, 21.661], [0.036, 7.501, 19.527], [6.658, 3.382, 15.175], [9.538, 8.022, 13.736], [9.303, 1.614, 14.242], [3.67, 9.995, 13.408], [6.982, 7.538, 18.978], [10.118, 6.459, 14.856], [1.444, 1.902, 14.154], [6.766, 8.332, 17.272], [6.643, 5.142, 19.882], [1.877, 2.786, 17.182], [5.628, 9.782, 17.011], [6.582, 4.796, 16.542], [5.129, 4.388, 13.176], [6.55, 0.714, 17.63], [6.051, 6.169, 15.156], [4.092, 6.014, 14.557], [0.428, 7.58, 12.659], [7.299, 7.471, 15.705], [1.735, 3.492, 15.293], [3.979, 3.778, 15.254], [0.741, 5.986, 13.411]]}, "run_times": ["melt and quench of 2 cells with the learned potential PET-MAD, 64 runs (165 atoms): 4,170 to 7,216 s each on 4 vCPUs (AMD EPYC).", "r²SCAN relaxation, 128 runs (165 atoms): 129 to 1,462 s each on 16 vCPUs (AMD EPYC, Intel Xeon).", "HSE06 single point, 4 runs (165 atoms): 573 to 1,313 s each on 16 vCPUs (AMD EPYC, Intel Xeon)."]}